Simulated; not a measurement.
{"formula": "MgRhAs", "space_group": "P4/nmm", "property": "relaxed structure and formation energy", "method": {"name": "r²SCAN", "program": "dft", "known_error": "On compounds other than oxides and halides in our tests, it missed measured formation enthalpies by 0.06 eV per atom and volumes by 1.6% on average."}, "notes": ["A learned potential took the relaxation's first steps, and DFT finished it. No distortion of lower symmetry was looked for, except any that an order of spins or orbitals brings, so the crystal may be unstable against one.", "The hull is built from a list of measured and predicted phases of these elements, in the same method. Most of those were relaxed by a learned potential and then loosely by DFT, which in a few left the potential's cell as it was.", "In our tests the cohesive energies of 22 transition metals missed by 0.4 eV per atom on average, and a compound carries its elements' errors in proportion.", "The states at the Fermi level are averaged over about 0.1 eV.", "The formation energy is relative to hcp Mg, fcc Rh and black As (not its usual form).", "Our list of phases has no other structure of this formula, so none was compared."], "caution": "Some of these results are doubtful; see the notes after them.", "values": {"formation_energy_eV_per_atom": -0.599, "energy_above_hull_meV_per_atom": 108, "cohesive_energy_eV_per_atom": 3.94, "band_gap_eV": 0.0, "states_at_fermi_level_per_eV_per_atom": 0.49, "unenhanced_sommerfeld_coefficient_mJ_per_K2_per_mol_of_atoms": 1.15, "density_g_per_cm3": 6.64, "volume_Å3_per_atom": 16.85, "magnetic_order": "ferromagnetic", "kind_of_order_is_decided_in_this_method": false, "net_moment_μB_per_formula_unit": 0.21, "dimensions_of_bonding": 3, "is_polar": false, "nearest_neighbours_Å": {"Rh–As": 2.55, "Mg–As": 2.67}, "neighbours": {"Mg": "5 As (1 at 2.67 and 4 at 2.90 Å) and 4 Rh at 2.78 Å [1 more As at 3.43 Å]", "Rh": "4 As at 2.55 Å, 4 Mg at 2.78 Å and 4 Rh at 2.88 Å [RhAs₄ tetrahedron]", "As": "4 Rh at 2.55 Å and 5 Mg (1 at 2.67 and 4 at 2.90 Å)"}, "shortest_distances_of_other_pairs_Å": {"Mg–Mg": 3.69}, "lowest_mixture_of_other_formulas": [{"formula": "Mg4Rh7As6", "space_group": "Im-3m", "share_of_atoms": 0.676, "formation_energy_eV_per_atom": -0.699, "structure_is_from": "the Materials Project"}, {"formula": "Mg3As2", "space_group": "Ia-3", "share_of_atoms": 0.214, "formation_energy_eV_per_atom": -0.794, "structure_is_from": "the Materials Project"}, {"formula": "Mg5Rh6As", "space_group": "Immm", "share_of_atoms": 0.11, "formation_energy_eV_per_atom": -0.583, "structure_is_from": "Alexandria"}], "energy_above_that_mixture_meV_per_atom": 108}, "structure": {"origin_choice": 2, "cell": {"a": 4.071, "c": 6.099}, "sites": [["Mg", "2c", 0.25, 0.25, 0.3101], ["Rh", "2a", 0.75, 0.25, 0], ["As", "2c", 0.25, 0.25, 0.7479]], "relaxed_in": "r²SCAN", "before_relaxation": {"source": "a calculated one from the Alexandria database", "space_group": "P4/nmm", "origin_choice": 2, "cell": {"a": 4.115, "c": 6.153}, "sites": [["Mg", "2c", 0.25, 0.25, 0.3119], ["Rh", "2a", 0.75, 0.25, 0], ["As", "2c", 0.25, 0.25, 0.7492]]}}, "notes_on_the_results": {"notes": ["The magnetic order is undecided, since the lowest states are too close to rank with confidence. DFT often gives a metal weak moments that the real one lacks, so this one's may not be real."]}, "run_times": {"relaxation_and_ground_state": ["The learned potential PET-MAD, first guess at the structure, which DFT may not use (6 atoms): 12 s on 4 vCPUs (AMD EPYC).", "r²SCAN single point, 14 runs: from 6 s (6 atoms, 288 k-points, light settings) to 84 s (6 atoms, 864 k-points, spin-polarised) on 4 vCPUs (AMD EPYC), summing to 9.2 min.", "r²SCAN single point, 2 runs (12 atoms, 144 k-points, spin-polarised, light settings): 9 to 11 s each on 16 vCPUs (AMD EPYC).", "r²SCAN relaxation, 3 runs (6 atoms, 384 k-points, spin-polarised): from 18 s (4 steps) to 26 s (5 steps) on 16 vCPUs (AMD EPYC), summing to 70 s.", "r²SCAN single point with band energies (6 atoms, 864 k-points, bands at 209 k-points, spin-polarised): 21 s on 16 vCPUs (AMD EPYC).", "Together these used 67 vCPU-minutes."]}}